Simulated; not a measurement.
{"formula": "Ca2PaNpO8", "space_group": "P2/m", "property": "orbital make-up of the electronic states", "method": {"name": "r²SCAN, with Löwdin's projections of the states", "program": "our DFT code", "known_error": "In our tests on 61 crystals, our DFT code and VASP agreed within 0.05 eV on a centre and 1 point on a share nine times in ten, but another choice of orbitals often changes a share by 10 to 60% of itself, and typically moves a centre by 0.1 eV, or by 0.3 for an early metal's d and 0.7 for a metal's p."}, "notes": ["Our DFT code projects the states on free atoms' orbitals, made orthogonal by Löwdin's method, and our own script averages over energy, so counts and shares are approximate.", "A shell's centre is the mean energy of the middle 80% of its filled states, over all its element's atoms, and its marks are the means around their 10% and 90% points. Its count includes its share of the bonds, so a formally empty shell has one too.", "What a shell has below the lowest energy that is counted, as in the 2s bands of N, O and F, is left out, so its count can be short.", "Energies are from the valence-band top, and states are counted down to −12 eV. A shell may have gaps between its marks, so its centre is a mean and needn't be a level. Weight in a distant band can pull a mark far out, and the centre too.", "In reality the 5f states of Pa and Np are much changed by spin–orbit coupling and by correlation, which are left out, so their figures are only a rough guide.", "The shares of the highest filled and the lowest empty state are means over any states that are degenerate with them. Those within 0.3 eV can differ, since a flatter band nearby can outweigh that state.", "The rest of the states lies in shells that aren't named, such as most elements' outer s, or in no orbital, as between the atoms. Most metals' empty p shells aren't projected on, so their neighbours' counts and shares take in part of that weight.", "The empty d shell of Ca is projected on for the shares, and not for the counts.", "The d shells of Ca, Pa and Np are wide enough to take in part of the neighbours' states, so their weight in the filled states can be too high.", "The remaining notes are on the crystal's structure and ground state.", "Few compounds of Pa have been made, so a missing competing phase is likelier than usual.", "Where empty 5f levels set the gap, that in r²SCAN can be far narrower than a hybrid functional's, and we haven't tested it against measurement.", "With spin–orbit coupling a gap in r²SCAN is usually too narrow, so it needn't be nearer the real one than the gap without."], "structure": {"cell": {"a": 3.841, "b": 7.4, "c": 5.445, "beta": 95.89}, "sites": [["Ca", "2i", 0, 0.2506, 0], ["Pa", "1g", 0.5, 0, 0.5], ["Np", "1h", 0.5, 0.5, 0.5], ["O", "2m", 0.0343, 0, 0.266], ["O", "2n", 0.069, 0.5, 0.2801], ["O", "4o", 0.4509, 0.2685, 0.7222]], "relaxed_in": "r²SCAN", "starting_structure": "a calculated one from the Alexandria database"}, "values": {"filled_shells": {"Pa 6d": {"electrons_per_atom": 1.5, "centre_eV": -3.16, "lower_mark_eV": -4.2, "upper_mark_eV": -1.5}, "Pa 5f": {"electrons_per_atom": 1.5, "centre_eV": -1.57, "lower_mark_eV": -3.1, "upper_mark_eV": -0.5}, "Np 6d": {"electrons_per_atom": 1.6, "centre_eV": -3.94, "lower_mark_eV": -4.8, "upper_mark_eV": -2.3}, "Np 5f": {"electrons_per_atom": 3.6, "centre_eV": -2.15, "lower_mark_eV": -3.7, "upper_mark_eV": -0.8}, "O 2p": {"electrons_per_atom": 4.7, "centre_eV": -2.22, "lower_mark_eV": -4.1, "upper_mark_eV": -0.6}}, "shares_within_0.3_eV_of_the_valence_band_top_percent": {"O 2p": 89, "Pa 5f": 3, "Np 5f": 3, "Ca 3d": 1, "the rest": 4}, "shares_within_0.3_eV_of_the_conduction_band_bottom_percent": {"Np 5f": 88, "O 2p": 10, "the rest": 1}, "shares_of_the_highest_filled_state_percent": {"O 2p": 99, "the rest": 1}, "shares_of_the_lowest_empty_state_percent": {"Np 5f": 95, "O 2p": 4, "the rest": 1}}, "ground_state": {"method": "r²SCAN", "program": "our DFT code", "energy_above_hull_meV_per_atom": 64, "magnetic_order": "none"}, "run_times": {"this_property": ["Our DFT code, r²SCAN single point with density of states, 2 runs (12 atoms, 140 k-points, 1,200-point k-mesh for the density of states): 49 to 77 s each on 16 vCPUs (Intel Xeon).", "Of these, the runs added for the analysis of the shells (methods run: r²SCAN) used 21 vCPU-minutes.", "Of these, the runs added for the analysis of the band edges (methods run: r²SCAN) used 13 vCPU-minutes.", "A calculation may also rest on runs that weren't added for it."]}}